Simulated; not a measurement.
{"material": "K₀.₅Na₀.₅TaO₃/KTaO₃ on KTaO₃(001)", "family": "junctions of perovskite oxides", "design": {"substrate": "KTaO3", "face": "001", "first": "K0.5Na0.5TaO3", "second": "KTaO3"}, "junction": "K₀.₅Na₀.₅TaO₃/KTaO₃ on KTaO₃(001)", "structure": "perovskite", "substrate": "KTaO₃", "face": "(001)", "method": {"program": "dft", "version": "0.2.0 for most permittivities and relaxations of superlattices", "settings": "PAW at 520 eV. Each layer is relaxed in r²SCAN as a strained bulk crystal. Its band edges are those of a dielectric-dependent hybrid, which is PBE0 with its share of exact exchange set once to the inverse of the layer's electronic permittivity in r²SCAN. r²SCAN adds the shifts from a finer k-mesh and from spin–orbit coupling. The potentials at the atoms of an r²SCAN superlattice line up the two layers, whose middles are held while the interfaces relax, and the barriers are the mean of its two interfaces'."}, "check_against_measurements": {"summary": "The barrier for holes was compared with five measured junctions (Schafranek et al., 2011; Treske et al., 2015; Baniecki et al., 2017; Kim et al., 2019; Hoffmann et al., 2026), which are too few for a verdict. Two of the five are photoemission values that their authors think 0.3 and 0.4 eV too small, and two more junctions were left out since laboratories disagree. Its mean error was 0.58 eV in a value, more than the measured values' mean size of 0.34 eV, and 0.43 eV in a change between two junctions, which beats predicting no change (0.73 eV) only through one of the five. Two barriers calculated as 1.1 eV were measured as 0.16 and 0.30 eV, and one calculated as −0.54 eV as 0.15 eV. HSE06, which hadn't been chosen beforehand, did better on the same five, with 0.37 eV in a value and 0.16 eV in a change. The barrier for electrons did worse than predicting no change, with a mean error of 1.2 eV on six junctions, whose values were derived from valence offsets and gaps, or from tunnelling fits that their authors call underestimates (Kim et al., 2017 and 2019; Cho et al., 2021). Alloys and the gaps are unchecked.", "properties": {"barrier for holes": {"bar": "missed, with too few cases, an error in a change of 0.43 eV, against a bar of 0.35 and 0.73 for predicting no change, and an error in a value of 0.58 eV, against a bar of 0.17", "least_change_taken_as_resolved": "0.75 eV"}}, "failed": {"barrier for electrons": "an error in a change of 0.83 eV, against a bar of 0.13 and 0.27 for predicting no change"}}, "warnings": "An alloy is one small ordered cell, the interfaces are undoped, and the atoms don't vibrate. Whether a layer could be grown, or would relax its strain, separate or take another structure, is untested. Each bulk layer keeps a centre of inversion, so a ferroelectric is calculated unpolarised. The superlattice's free planes can polarise. In five junctions with a titanate, barring their moves in the plane changed the r²SCAN line-up by up to 0.05 eV. Relaxed in the DFT code's r²SCAN, eleven alloys' lattice constants lay from 0.1% below to 0.8% above the interpolated ones, so an alloy's strains can be out by that much. Two B cations in equal amounts are in rock-salt order, whose gap may be far from a random alloy's. The layers share an AO plane at one interface and a BO₂ plane at the other, and the barriers are the mean of the two. Those planes leave no charge even where the cations' valences differ, so any electron gas is left out.", "definitions": "The barrier for electrons is the second layer's conduction edge less the first's, and that for holes is the first's valence edge less the second's. Of the four methods, the last is the result, and the only one that the check against measurements speaks of. The substrate only sets the lattice in the plane. Strain is positive under tension, against a lattice that in an alloy is interpolated linearly between calculated ones.", "barriers_from_the_first_layer_into_the_second_eV": {"r²SCAN": {"electrons": -0.086, "holes": 0.043}, "HSE06": {"electrons": -0.098, "holes": 0.056}, "dielectric-dependent hybrid": {"electrons": -0.107, "holes": 0.03}, "that hybrid with spin–orbit coupling": {"electrons": -0.109, "holes": 0.028}}, "calculated_alignment": "between straddling and staggered, as one barrier is under 0.1 eV", "layers": [{"material": "K₀.₅Na₀.₅TaO₃", "is_an_ordered_model_of_an_alloy": true, "strains_along_the_cell_vectors_in_the_plane_percent": [1.37, 1.37], "principal_strains_in_the_plane_percent": [1.37, 1.37], "strain_along_the_growth_percent": 0.57, "mean_bonds_A": {"Ta–O": 1.99}, "mean_B_O_B_angles_degrees": {"in the plane": 179.0, "across the plane": 180.0}, "electronic_permittivity_r2scan": 4.8, "share_of_exact_exchange": 0.208, "orbitals_of_the_edges_r2scan": {"valence": {"O 2p": 1.0}, "conduction": {"Ta 5d": 0.999}}, "gap_eV": {"r²SCAN": 2.668, "HSE06": 3.621, "dielectric-dependent hybrid": 3.999, "that hybrid with spin–orbit coupling": 3.856}, "structure_before_relaxing_A": {"symbols": ["O", "O", "O", "O", "O", "O", "O", "O", "O", "O", "O", "O", "Ta", "Ta", "Ta", "Ta", "K", "Na", "K", "Na"], "cell": [[5.643, 0.0, 0.0], [0.0, 5.643, 0.0], [0.0, 0.0, 7.809207]], "positions": [[1.269675, 1.551825, -0.195228], [4.091175, 1.269675, 0.195228], [1.551825, 4.373325, -0.195228], [4.373325, 4.091175, 0.195228], [0.282153, 0.0, 1.952302], [2.539347, 2.8215, 1.952302], [1.269675, 1.551825, 4.099832], [4.091175, 1.269675, 3.709375], [1.551825, 4.373325, 4.099832], [4.373325, 4.091175, 3.709375], [-0.282153, 0.0, 5.856906], [3.103653, 2.8215, 5.856906], [0.0, 0.0, 0.0], [2.8215, 2.8215, 0.0], [0.0, 0.0, 3.904604], [2.8215, 2.8215, 3.904604], [2.8215, 0.0, 1.952302], [0.0, 2.8215, 1.952302], [2.8215, 0.0, 5.856906], [0.0, 2.8215, 5.856906]]}, "structure_after_relaxing_A": {"symbols": ["O", "O", "O", "O", "O", "O", "O", "O", "O", "O", "O", "O", "Ta", "Ta", "Ta", "Ta", "K", "Na", "K", "Na"], "cell": [[5.643, 0.0, 0.0], [0.0, 5.643, 0.0], [0.0, 0.0, 7.918185]], "positions": [[1.39896, 1.422523, 7.918268], [4.24446, 1.422943, -6.4e-05], [1.39854, 4.220057, 7.918249], [4.24404, 4.220477, -8.2e-05], [-0.000125, 4.1e-05, 1.979546], [2.82179, 2.821488, 1.979546], [1.39896, 1.422523, 3.95901], [4.24446, 1.422943, 3.959157], [1.39854, 4.220057, 3.959029], [4.24404, 4.220477, 3.959175], [5.643125, -4.1e-05, 5.938639], [2.82121, 2.821512, 5.938639], [-0.0, 0.0, 0.0], [2.8215, 2.8215, 0.0], [-0.0, 0.0, 3.959093], [2.8215, 2.8215, 3.959093], [2.821453, -3.7e-05, 1.979546], [0.000719, 2.821806, 1.979546], [2.821547, 3.7e-05, 5.938639], [-0.000719, 2.821194, 5.938639]]}}, {"material": "KTaO₃", "is_an_ordered_model_of_an_alloy": false, "strains_along_the_cell_vectors_in_the_plane_percent": [0.0, 0.0], "principal_strains_in_the_plane_percent": [0.0, 0.0], "strain_along_the_growth_percent": -0.0, "mean_bonds_A": {"Ta–O": 1.995}, "mean_B_O_B_angles_degrees": {"in the plane": 180.0, "across the plane": 180.0}, "electronic_permittivity_r2scan": 4.91, "share_of_exact_exchange": 0.204, "orbitals_of_the_edges_r2scan": {"valence": {"O 2p": 1.0}, "conduction": {"Ta 5d": 1.0}}, "gap_eV": {"r²SCAN": 2.626, "HSE06": 3.579, "dielectric-dependent hybrid": 3.922, "that hybrid with spin–orbit coupling": 3.775}, "structure_before_relaxing_A": {"symbols": ["O", "O", "O", "O", "O", "O", "O", "O", "O", "O", "O", "O", "Ta", "Ta", "Ta", "Ta", "K", "K", "K", "K"], "cell": [[5.643, 0.0, 0.0], [0.0, 5.643, 0.0], [0.0, 0.0, 7.98]], "positions": [[1.269675, 1.551825, -0.19951], [4.091175, 1.269675, 0.19951], [1.551825, 4.373325, -0.19951], [4.373325, 4.091175, 0.19951], [0.282136, 0.0, 1.995], [2.539364, 2.8215, 1.995], [1.269675, 1.551825, 4.18951], [4.091175, 1.269675, 3.79049], [1.551825, 4.373325, 4.18951], [4.373325, 4.091175, 3.79049], [-0.282136, 0.0, 5.985], [3.103636, 2.8215, 5.985], [0.0, 0.0, 0.0], [2.8215, 2.8215, 0.0], [0.0, 0.0, 3.99], [2.8215, 2.8215, 3.99], [2.8215, 0.0, 1.995], [0.0, 2.8215, 1.995], [2.8215, 0.0, 5.985], [0.0, 2.8215, 5.985]]}, "structure_after_relaxing_A": {"symbols": ["O", "O", "O", "O", "O", "O", "O", "O", "O", "O", "O", "O", "Ta", "Ta", "Ta", "Ta", "K", "K", "K", "K"], "cell": [[5.643, 0.0, 0.0], [0.0, 5.643, 0.0], [0.0, 0.0, 7.979833]], "positions": [[1.410542, 1.410984, 7.979311], [4.232042, 1.410516, 0.000522], [1.410958, 4.232484, 7.979311], [4.232458, 4.232016, 0.000522], [0.000791, -5.2e-05, 1.994958], [2.820709, 2.821448, 1.994958], [1.410542, 1.410984, 3.990439], [4.232042, 1.410516, 3.989395], [1.410958, 4.232484, 3.990439], [4.232458, 4.232016, 3.989395], [5.642209, 5.2e-05, 5.984875], [2.822291, 2.821552, 5.984875], [0.0, -0.0, 0.0], [2.8215, 2.8215, 0.0], [0.0, -0.0, 3.989917], [2.8215, 2.8215, 3.989917], [2.821659, -0.000217, 1.994958], [-0.000159, 2.821283, 1.994958], [2.821341, 0.000217, 5.984875], [0.000159, 2.821717, 5.984875]]}}], "superlattice": {"thicknesses_A": {"K₀.₅Na₀.₅TaO₃": 21.8, "KTaO₃": 25.9}, "atoms_held": [1, 3, 6, 8, 11, 14, 17, 20, 23, 26, 29, 31, 34, 36, 39, 42, 45, 48, 51, 53, 56, 59, 63, 66, 70, 73, 76, 79, 82, 85, 89, 92, 95, 98, 102, 105, 108, 111, 115, 118], "structure_before_relaxing_A": {"symbols": ["O", "O", "O", "O", "O", "O", "O", "O", "O", "O", "O", "O", "O", "O", "O", "O", "O", "O", "O", "O", "O", "O", "O", "O", "O", "O", "O", "O", "O", "O", "O", "O", "O", "Ta", "Ta", "Ta", "Ta", "Ta", "Ta", "Ta", "Ta", "Ta", "Ta", "Ta", "K", "K", "K", "Na", "Na", "Na", "K", "K", "Na", "Na", "Na", "O", "O", "O", "O", "O", "O", "O", "O", "O", "O", "O", "O", "O", "O", "O", "O", "O", "O", "O", "O", "O", "O", "O", "O", "O", "O", "O", "O", "O", "O", "O", "O", "O", "O", "O", "O", "O", "O", "O", "Ta", "Ta", "Ta", "Ta", "Ta", "Ta", "Ta", "Ta", "Ta", "Ta", "Ta", "Ta", "Ta", "K", "K", "K", "K", "K", "K", "K", "K", "K", "K", "K", "K", "K"], "cell": [[5.643, 0.0, 0.0], [0.0, 5.643, 0.0], [0.0, 0.0, 47.709466]], "positions": [[1.39896, 1.422523, 8.3e-05], [1.39896, 1.422523, 7.918268], [1.39896, 1.422523, 15.836453], [4.24446, 1.422943, 7.918121], [4.24446, 1.422943, 15.836306], [1.39854, 4.220057, 6.4e-05], [1.39854, 4.220057, 7.918249], [1.39854, 4.220057, 15.836434], [4.24404, 4.220477, 7.918103], [4.24404, 4.220477, 15.836288], [5.642875, 4.1e-05, 1.979546], [5.642875, 4.1e-05, 9.897731], [5.642875, 4.1e-05, 17.815916], [2.82179, 2.821488, 1.979546], [2.82179, 2.821488, 9.897731], [2.82179, 2.821488, 17.815916], [1.39896, 1.422523, 3.95901], [1.39896, 1.422523, 11.877195], [1.39896, 1.422523, 19.79538], [4.24446, 1.422943, 3.959157], [4.24446, 1.422943, 11.877342], [4.24446, 1.422943, 19.795527], [1.39854, 4.220057, 3.959029], [1.39854, 4.220057, 11.877214], [1.39854, 4.220057, 19.795399], [4.24404, 4.220477, 3.959175], [4.24404, 4.220477, 11.87736], [4.24404, 4.220477, 19.795545], [0.000125, 5.642959, 5.938639], [0.000125, 5.642959, 13.856824], [2.82121, 2.821512, 5.938639], [2.82121, 2.821512, 13.856824], [2.82121, 2.821512, 21.775009], [-0.0, -0.0, -0.0], [-0.0, -0.0, 7.918185], [-0.0, -0.0, 15.83637], [2.8215, 2.8215, 7.918185], [2.8215, 2.8215, 15.83637], [-0.0, -0.0, 3.959093], [-0.0, -0.0, 11.877278], [-0.0, -0.0, 19.795463], [2.8215, 2.8215, 3.959093], [2.8215, 2.8215, 11.877278], [2.8215, 2.8215, 19.795463], [2.821453, 5.642963, 1.979546], [2.821453, 5.642963, 9.897731], [2.821453, 5.642963, 17.815916], [0.000719, 2.821806, 1.979546], [0.000719, 2.821806, 9.897731], [0.000719, 2.821806, 17.815916], [2.821547, 3.7e-05, 5.938639], [2.821547, 3.7e-05, 13.856824], [5.642281, 2.821194, 5.938639], [5.642281, 2.821194, 13.856824], [5.642281, 2.821194, 21.775009], [1.410542, 1.410984, 23.769445], [1.410542, 1.410984, 31.749278], [1.410542, 1.410984, 39.729111], [4.232042, 1.410516, 23.770489], [4.232042, 1.410516, 31.750322], [4.232042, 1.410516, 39.730155], [4.232042, 1.410516, 0.000522], [1.410958, 4.232484, 23.769445], [1.410958, 4.232484, 31.749278], [1.410958, 4.232484, 39.729111], [4.232458, 4.232016, 23.770489], [4.232458, 4.232016, 31.750322], [4.232458, 4.232016, 39.730155], [4.232458, 4.232016, 0.000522], [0.000791, 5.642948, 25.764925], [0.000791, 5.642948, 33.744758], [0.000791, 5.642948, 41.724591], [2.820709, 2.821448, 25.764925], [2.820709, 2.821448, 33.744758], [2.820709, 2.821448, 41.724591], [1.410542, 1.410984, 27.760406], [1.410542, 1.410984, 35.740239], [1.410542, 1.410984, 43.720072], [4.232042, 1.410516, 27.759362], [4.232042, 1.410516, 35.739195], [4.232042, 1.410516, 43.719028], [1.410958, 4.232484, 27.760406], [1.410958, 4.232484, 35.740239], [1.410958, 4.232484, 43.720072], [4.232458, 4.232016, 27.759362], [4.232458, 4.232016, 35.739195], [4.232458, 4.232016, 43.719028], [5.642209, 5.2e-05, 21.775009], [5.642209, 5.2e-05, 29.754842], [5.642209, 5.2e-05, 37.734675], [5.642209, 5.2e-05, 45.714508], [2.822291, 2.821552, 29.754842], [2.822291, 2.821552, 37.734675], [2.822291, 2.821552, 45.714508], [-0.0, -0.0, 23.769967], [-0.0, -0.0, 31.7498], [-0.0, -0.0, 39.729633], [2.8215, 2.8215, 23.769967], [2.8215, 2.8215, 31.7498], [2.8215, 2.8215, 39.729633], [2.8215, 2.8215, -0.0], [-0.0, -0.0, 27.759884], [-0.0, -0.0, 35.739717], [-0.0, -0.0, 43.71955], [2.8215, 2.8215, 27.759884], [2.8215, 2.8215, 35.739717], [2.8215, 2.8215, 43.71955], [2.821659, 5.642783, 25.764925], [2.821659, 5.642783, 33.744758], [2.821659, 5.642783, 41.724591], [5.642841, 2.821283, 25.764925], [5.642841, 2.821283, 33.744758], [5.642841, 2.821283, 41.724591], [2.821341, 0.000217, 21.775009], [2.821341, 0.000217, 29.754842], [2.821341, 0.000217, 37.734675], [2.821341, 0.000217, 45.714508], [0.000159, 2.821717, 29.754842], [0.000159, 2.821717, 37.734675], [0.000159, 2.821717, 45.714508]]}, "structure_after_relaxing_A": {"symbols": ["O", "O", "O", "O", "O", "O", "O", "O", "O", "O", "O", "O", "O", "O", "O", "O", "O", "O", "O", "O", "O", "O", "O", "O", "O", "O", "O", "O", "O", "O", "O", "O", "O", "Ta", "Ta", "Ta", "Ta", "Ta", "Ta", "Ta", "Ta", "Ta", "Ta", "Ta", "K", "K", "K", "Na", "Na", "Na", "K", "K", "Na", "Na", "Na", "O", "O", "O", "O", "O", "O", "O", "O", "O", "O", "O", "O", "O", "O", "O", "O", "O", "O", "O", "O", "O", "O", "O", "O", "O", "O", "O", "O", "O", "O", "O", "O", "O", "O", "O", "O", "O", "O", "O", "Ta", "Ta", "Ta", "Ta", "Ta", "Ta", "Ta", "Ta", "Ta", "Ta", "Ta", "Ta", "Ta", "K", "K", "K", "K", "K", "K", "K", "K", "K", "K", "K", "K", "K"], "cell": [[5.643, 0.0, 0.0], [0.0, 5.643, 0.0], [0.0, 0.0, 47.709466]], "positions": [[1.407806, 1.416491, 0.011536], [1.39896, 1.422523, 7.918268], [1.399081, 1.422424, 15.838289], [4.24446, 1.422943, 7.918121], [4.244372, 1.422867, 15.83804], [1.407386, 4.226089, 0.011517], [1.39854, 4.220057, 7.918249], [1.398661, 4.220156, 15.83827], [4.24404, 4.220477, 7.918103], [4.243952, 4.220553, 15.838022], [5.644215, 4.1e-05, 1.980033], [5.642875, 4.1e-05, 9.897731], [5.642785, 4.1e-05, 17.819254], [2.823039, 2.821488, 1.980031], [2.82179, 2.821488, 9.897731], [2.821535, 2.821488, 17.81925], [1.398934, 1.422999, 3.959443], [1.39896, 1.422523, 11.877195], [1.39826, 1.422967, 19.799855], [4.245207, 1.423276, 3.96006], [4.24446, 1.422943, 11.877342], [4.244607, 1.42338, 19.800079], [1.398514, 4.219581, 3.959462], [1.39854, 4.220057, 11.877214], [1.39784, 4.219613, 19.799874], [4.244787, 4.220144, 3.960078], [4.24404, 4.220477, 11.87736], [4.244187, 4.22004, 19.800097], [0.000368, 5.642959, 5.938569], [0.000125, 5.642959, 13.856824], [2.821418, 2.821512, 5.938575], [2.82121, 2.821512, 13.856824], [2.821155, 2.821512, 21.780793], [0.003918, 0.0, 0.001485], [0.0, 0.0, 7.918185], [2.7e-05, 0.0, 15.838313], [2.8215, 2.8215, 7.918185], [2.82148, 2.8215, 15.838318], [0.000371, 0.0, 3.959385], [0.0, 0.0, 11.877278], [-0.000247, 0.0, 19.800889], [2.822022, 2.8215, 3.959382], [2.8215, 2.8215, 11.877278], [2.821258, 2.8215, 19.800889], [2.823303, 5.642963, 1.98154], [2.821453, 5.642963, 9.897731], [2.821415, 5.642963, 17.818942], [0.003889, 2.821806, 1.995487], [0.000719, 2.821806, 9.897731], [0.000171, 2.821806, 17.818407], [2.821637, 3.7e-05, 5.938393], [2.821547, 3.7e-05, 13.856824], [5.642872, 2.821194, 5.939765], [5.642281, 2.821194, 13.856824], [5.642593, 2.821194, 21.758101], [1.404818, 1.416629, 23.751247], [1.410542, 1.410984, 31.749278], [1.411022, 1.410976, 39.729661], [4.237618, 1.416161, 23.751285], [4.232042, 1.410516, 31.750322], [4.232526, 1.410528, 39.730212], [4.240538, 1.416213, 0.011521], [1.405234, 4.226839, 23.751247], [1.410958, 4.232484, 31.749278], [1.411438, 4.232492, 39.729661], [4.238034, 4.226371, 23.751285], [4.232458, 4.232016, 31.750322], [4.232942, 4.232004, 39.730212], [4.240954, 4.226319, 0.011521], [0.000323, 5.642948, 25.758893], [0.000791, 5.642948, 33.744758], [0.001241, 5.642948, 41.72478], [2.821643, 2.821448, 25.758891], [2.820709, 2.821448, 33.744758], [2.822305, 2.821448, 41.724781], [1.411077, 1.41083, 27.755453], [1.410542, 1.410984, 35.740239], [1.412379, 1.410817, 43.720664], [4.232284, 1.410377, 27.755162], [4.232042, 1.410516, 35.739195], [4.233588, 1.410393, 43.720493], [1.411493, 4.232638, 27.755453], [1.410958, 4.232484, 35.740239], [1.412795, 4.232651, 43.720664], [4.2327, 4.232155, 27.755162], [4.232458, 4.232016, 35.739195], [4.234004, 4.232139, 43.720493], [5.642767, 5.2e-05, 21.780796], [5.64283, 5.2e-05, 29.752532], [5.642209, 5.2e-05, 37.734675], [5.645294, 5.2e-05, 45.7149], [2.82211, 2.821552, 29.752528], [2.822291, 2.821552, 37.734675], [2.823962, 2.821552, 45.714901], [-5.7e-05, 0.0, 23.762038], [0.0, 0.0, 31.7498], [0.000395, 0.0, 39.730021], [2.821444, 2.8215, 23.76204], [2.8215, 2.8215, 31.7498], [2.822024, 2.8215, 39.73002], [2.825651, 2.8215, 0.001481], [0.000357, 0.0, 27.756107], [0.0, 0.0, 35.739717], [0.001724, 0.0, 43.72022], [2.821911, 2.8215, 27.756106], [2.8215, 2.8215, 35.739717], [2.823144, 2.8215, 43.720219], [2.821783, 5.642783, 25.757511], [2.821659, 5.642783, 33.744758], [2.822584, 5.642783, 41.724838], [5.643189, 2.821283, 25.753814], [5.642841, 2.821283, 33.744758], [5.644013, 2.821283, 41.724991], [2.821194, 0.000217, 21.780861], [2.821688, 0.000217, 29.75239], [2.821341, 0.000217, 37.734675], [2.824119, 0.000217, 45.717422], [0.000257, 2.821717, 29.752003], [0.000159, 2.821717, 37.734675], [0.002776, 2.821717, 45.720269]]}}, "run_times": ["r²SCAN relaxation of a strained layer in the DFT code, 4 runs (20 atoms): 20 to 51 s each on 16 vCPUs (AMD EPYC, Intel Xeon).", "r²SCAN bands and permittivity of a strained layer in the DFT code, 2 runs (20 atoms): 50 to 123 s each on 16 vCPUs (AMD EPYC, Intel Xeon).", "r²SCAN, HSE06, dielectric-dependent hybrid and spin–orbit levels of a strained layer in the DFT code, 2 runs (20 atoms): 105 to 222 s each on 16 vCPUs (AMD EPYC, Intel Xeon).", "r²SCAN relaxation of the superlattice (120 atoms): 106 s on 16 vCPUs (AMD EPYC)."]}